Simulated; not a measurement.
{"formula": "Al17O21N3", "space_group": "P1", "property": "Seebeck coefficient against doping and temperature", "of": {"carriers": "holes"}, "method": {"name": "Boltzmann equation at a constant relaxation time, on r²SCAN's bands with spin–orbit coupling", "program": "The DFT code and BoltzTraP2 26.3.1", "known_error": "In our only tests with gaps over 1 eV in r²SCAN, on three oxides and TiCoSb, whose gaps reach 2.2 eV, it fell short of all 14 measured coefficients, typically by a third. Our checks add no k-points between the lines that a note describes, so a value can occasionally be off by several times what they show, above all where many bands cross near an edge, as in a supercell."}, "notes": ["Each mass is that of one parabolic band with as many holes and the same conductivity or Seebeck coefficient.", "The values without an axis are for grains of all orientations side by side. In so low a symmetry the axes are the conductivity's principal ones, which are found anew at each doping and temperature.", "While one sign of carrier conducts, the coefficient depends on how the relaxation time changes with energy, and not on its length. The second set of values has scattering in proportion to the density of states, which in doped crystals missed measurements by more, nearly always falling short, and sometimes had the wrong sign.", "Doping only moves the Fermi level in the static crystal's bands, which is crude at 10²¹ per cm³. Phonon drag and polarons are left out, and whether the crystal can be so doped or so heated isn't calculated.", "The remaining notes are on the crystal's structure and ground state.", "The gap in r²SCAN is typically 20 to 30% too narrow, by our tests."], "caution": "Some of these results are doubtful; see the notes after them.", "values": {"net_doping_per_cm3": [1e+18, 1e+19, 1e+20, 1e+21], "seebeck_coefficient_microvolt_per_K": {"300 K": [740, 542, 343, 141], "600 K": [782, 584, 385, 185], "900 K": [815, 617, 419, 220]}, "seebeck_coefficient_with_scattering_by_density_of_states_microvolt_per_K": {"300 K": [739, 541, 344, 162], "600 K": [805, 606, 408, 210], "900 K": [828, 630, 431, 231]}, "seebeck_coefficient_by_axis_microvolt_per_K": {"best conducting": {"300 K": [758, 560, 361, 159], "600 K": [797, 598, 400, 199], "900 K": [821, 623, 424, 224]}, "second": {"300 K": [720, 521, 322, 114], "600 K": [756, 558, 359, 156], "900 K": [796, 598, 399, 202]}, "third": {"300 K": [726, 527, 328, 121], "600 K": [772, 574, 375, 176], "900 K": [838, 640, 442, 251]}}, "conductivity_over_relaxation_time_1e18_per_ohm_m_s": {"300 K": [0.003, 0.03, 0.29, 2.5], "600 K": [0.0019, 0.019, 0.19, 1.7], "900 K": [0.0015, 0.015, 0.15, 1.4]}, "conductivity_over_relaxation_time_by_axis_1e18_per_ohm_m_s": {"best conducting": {"300 K": [0.0048, 0.048, 0.47, 4.4], "600 K": [0.0035, 0.035, 0.35, 3.3], "900 K": [0.0029, 0.029, 0.28, 2.7]}, "second": {"300 K": [0.0034, 0.034, 0.33, 2.6], "600 K": [0.0018, 0.018, 0.18, 1.5], "900 K": [0.0012, 0.012, 0.12, 1.1]}, "third": {"300 K": [0.00076, 0.0076, 0.075, 0.6], "600 K": [0.00044, 0.0043, 0.043, 0.37], "900 K": [0.00034, 0.0034, 0.034, 0.31]}}, "fermi_level_below_the_valence_band_top_eV": {"300 K": [-0.18, -0.12, -0.06, 0.01], "600 K": [-0.4, -0.28, -0.16, -0.03], "900 K": [-0.63, -0.45, -0.27, -0.08]}, "conductivity_mass_in_electron_masses": {"300 K": [9.5, 9.5, 9.6, 11], "600 K": [15, 15, 15, 17], "900 K": [19, 19, 19, 21]}, "seebeck_mass_in_electron_masses": {"300 K": [6.8, 6.8, 6.7, 5.6], "600 K": [4.7, 4.7, 4.6, 4.2], "900 K": [4.0, 4.0, 4.0, 3.8]}, "highest_power_factor_over_relaxation_time_1e10_W_per_m_K2_s": {"300 K": 5.6, "600 K": 5.8, "900 K": 6.6}, "doping_at_that_power_factor_per_cm3": {"300 K": 5e+20, "600 K": 9e+20, "900 K": 1e+21}, "seebeck_coefficient_at_that_power_factor_microvolt_per_K": {"300 K": 200, "600 K": 198, "900 K": 220}, "gap_of_these_bands_eV": 4.98}, "structure": {"cell": {"a": 5.656, "b": 7.923, "c": 9.643, "alpha": 66.24, "beta": 73, "gamma": 89.6}, "sites": [["Al", "1a", 0, 0, 0], ["Al", "1a", 0.0035, 0.9971, 0.5058], ["Al", "1a", 0.0824, 0.7012, 0.8335], ["Al", "1a", 0.1705, 0.1707, 0.6706], ["Al", "1a", 0.1809, 0.6571, 0.1637], ["Al", "1a", 0.2632, 0.6252, 0.5082], ["Al", "1a", 0.3358, 0.3366, 0.8489], ["Al", "1a", 0.3517, 0.3309, 0.3306], ["Al", "1a", 0.419, 0.0327, 0.1677], ["Al", "1a", 0.5026, 0.9963, 0.5072], ["Al", "1a", 0.5951, 0.9652, 0.8413], ["Al", "1a", 0.6521, 0.6619, 0.6833], ["Al", "1a", 0.6692, 0.6589, 0.1627], ["Al", "1a", 0.744, 0.3687, 0.505], ["Al", "1a", 0.8243, 0.3295, 0.8465], ["Al", "1a", 0.8287, 0.8228, 0.3447], ["Al", "1a", 0.9233, 0.294, 0.1779], ["O", "1a", 0.0096, 0.2475, 0.0021], ["O", "1a", 0.0145, 0.2391, 0.5029], ["O", "1a", 0.1456, 0.904, 0.1723], ["O", "1a", 0.1682, 0.4164, 0.1891], ["O", "1a", 0.1678, 0.4046, 0.6833], ["O", "1a", 0.1694, 0.9242, 0.6612], ["O", "1a", 0.3206, 0.089, 0.843], ["O", "1a", 0.3272, 0.0814, 0.3427], ["O", "1a", 0.338, 0.5754, 0.8327], ["O", "1a", 0.3429, 0.5828, 0.3256], ["O", "1a", 0.4944, 0.7577, 0.0202], ["O", "1a", 0.504, 0.2407, 0.9958], ["O", "1a", 0.6619, 0.4175, 0.6837], ["O", "1a", 0.6679, 0.4205, 0.1813], ["O", "1a", 0.6804, 0.9111, 0.6662], ["O", "1a", 0.6897, 0.9046, 0.1726], ["O", "1a", 0.8415, 0.0676, 0.3468], ["O", "1a", 0.8399, 0.5764, 0.8219], ["O", "1a", 0.8477, 0.5951, 0.326], ["O", "1a", 0.9982, 0.7589, 0.5003], ["O", "1a", 1.0001, 0.7455, 0.0138], ["N", "1a", 0.4823, 0.2355, 0.5063], ["N", "1a", 0.5239, 0.7585, 0.506], ["N", "1a", 0.8615, 0.0944, 0.8359]], "relaxed_in": "r²SCAN", "starting_structure": "a calculated one from the Materials Project"}, "ground_state": {"method": "r²SCAN", "program": "dft", "energy_above_hull_meV_per_atom": 52, "magnetic_order": "none"}, "notes_on_the_results": {"notes": ["The holes are so heavy that they may hop rather than move in bands, which the calculation assumes.", "The bands have a gap of 4.98 eV, against a gap of 4.98 eV without spin–orbit coupling.", "Within 0.3 eV of their top, the valence bands have maxima at Γ (one valley), at Γ (one valley, 0.10 eV lower) and at Γ (one valley, 0.22 eV lower).", "The sums count the calculated bands' states within 1.2 eV of the band edges, with BoltzTraP2's limit on the Fermi function's argument (fd._FD_XMAX) set to 60. For the second set, our script finds the mean squared velocity at each energy in bins of 0.005 meV, on up to eight randomly shifted k-meshes.", "BoltzTraP2 interpolated the bands from 706 k-points that symmetry leaves distinct, and misses further points near the edges by about 1 meV. The crystal's lattice planes lie up to 8.4 Å apart, so each k-point near a band edge was put on a line of 16 across the zone, at right angles to those planes. As a check, the sums were repeated with lines of half as many, and with a Fourier series that is smoother from one line to the next, each time with other random shifts. That changes the given tables of Seebeck coefficients and conductivities by 3% or less, with a coefficient's size taken as at least 86 μV/K and at most 500.", "The highest power factor is sought among the dopings of 10¹⁷ to 10²¹ per cm³ that give the coefficient the carriers' own sign, and leave the Fermi level within 0.5 eV of the gap. At 900 K it is still rising at one of those limits."]}, "run_times": {"this_property": ["r²SCAN+SOC single point with band energies, 3 runs (41 atoms, 36 k-points): from 91 s (bands at 58 k-points) to 2.5 min (bands at 107 k-points) on 16 vCPUs (AMD EPYC), summing to 5.6 min.", "r²SCAN+SOC single point with band energies, 3 runs (41 atoms, 36 k-points): from 4.7 min (bands at 173 k-points) to 40 min (bands at 174 k-points) on 16 vCPUs (Intel Xeon), summing to 62 min.", "BoltzTraP2, band interpolation and Boltzmann transport, 3 runs (41 atoms, 20 bands): from 19 s to 29 s (both of those: 706 irreducible k-points) on 4 vCPUs (AMD EPYC), summing to 73 s.", "BoltzTraP2, band interpolation and search for valleys (41 atoms, 20 bands, 191 irreducible k-points): 3 s on 4 vCPUs (AMD EPYC).", "Together these used 18 vCPU-hours."]}}